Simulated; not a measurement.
{"formula": "RbAg(SO4)2", "space_group": "P-1", "property": "Bader charges", "method": {"name": "r²SCAN, with Bader's analysis of the density", "program": "our DFT code", "known_error": "In our tests on over 100 crystals, our DFT code's and VASP's mean charges of an element differed by 0.01 e in the median, and by about 0.3 e at most, in perchlorates, where our DFT code's match a calculation with all the electrons."}, "notes": ["Sites are numbered by element in the order of the structure's list, and are given only where an element's atoms differ by 0.05 e or more.", "A Bader charge is not an oxidation state: in a salt it's usually smaller, and in an alloy it also counts how the atoms share the space.", "Our own script averages the atoms' charges, and gives any maximum of the density on a bond between two like atoms of a non-metal or metalloid to those atoms.", "The remaining notes are on the crystal's structure and ground state.", "In our tests on oxides and fluorides of Cu or Ag that is beyond divalent, the gap in r²SCAN was typically 45 to 65% narrower than HSE06's, which may itself be too wide."], "values": {"mean_charges_e": {"Rb": 0.92, "Ag": 1.28, "S": 4.03, "O": -1.28}, "charges_of_unlike_sites_e": {"O1": -1.2, "O2": -1.21, "O3": -1.37, "O4": -1.35}, "mean_basin_volumes_Å3": {"Rb": 25.8, "Ag": 17.2, "S": 3.7, "O": 15.9}}, "structure": {"cell": {"a": 4.268, "b": 5.014, "c": 8.952, "alpha": 76.27, "beta": 88.05, "gamma": 73.04}, "sites": [["Rb", "1a", 0, 0, 0], ["Ag", "1g", 0, 0.5, 0.5], ["S", "2i", 0.4484, 0.6223, 0.7326], ["O", "2i", 0.2181, 0.7372, 0.5907], ["O", "2i", 0.2466, 0.5944, 0.3077], ["O", "2i", 0.3173, 0.4587, 0.8615], ["O", "2i", 0.4811, 0.1272, 0.2412]], "relaxed_in": "r²SCAN", "starting_structure": "a calculated one from the Alexandria database"}, "ground_state": {"method": "r²SCAN", "program": "our DFT code", "energy_above_hull_meV_per_atom": 17, "magnetic_order": "none"}, "run_times": {"this_property": ["Our DFT code, r²SCAN single point with Bader charges (12 atoms, 240 k-points): 6 s on 16 vCPUs (AMD EPYC)."]}}